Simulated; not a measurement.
{"formula": "La2Si4CN6", "space_group": "Pnma", "property": "phonon spectrum", "method": {"name": "harmonic phonons by finite displacements in r²SCAN", "program": "Our DFT code for the forces and phonopy 4.13 for the interpolation, with our own scripts for the force constants and sums", "known_error": "In our tests of r²SCAN, 11 of 136 crystals with a measured structure had an imaginary mode, and in 7 crystals whose lowest mode was at 20i to 73i cm⁻¹, VASP's lay within 9 cm⁻¹ of it."}, "notes": ["The force constants are from frozen waves at 8 distinct wavevectors, on a superlattice that is at least 12 Å across.", "The LO–TO splitting is from Born charges and ε∞ found by perturbation theory in our DFT code with r²SCAN.", "The zone's boundary is listed only where a wave doubles the cell.", "The dispersion's lines are in the reciprocal axes of the conventional cell, and run from Γ up to the wave that doubles the primitive cell. A point with * is interpolated, which is least sure for the lowest branches, and can make a real mode imaginary. At ζ = 0 the longitudinal modes have their shift for that direction. Only the lowest and the highest modes are listed, and … stands for the rest.", "A negative frequency is an imaginary one.", "Wavevectors q are in the reciprocal axes of the conventional cell.", "The remaining notes are on the crystal's structure and ground state.", "The gap in r²SCAN is typically 20 to 30% too narrow, by our tests."], "caution": "Some of these results are doubtful; see the notes after them.", "structure": {"cell": {"a": 10.179, "b": 6.014, "c": 10.551}, "sites": [["La", "4c", 0.05, 0.25, 0.1047], ["La", "4c", 0.4089, 0.25, 0.0612], ["Si", "4c", 0.0172, 0.25, 0.7399], ["Si", "4c", 0.2972, 0.25, 0.5758], ["Si", "8d", 0.2275, 0.0037, 0.3305], ["C", "4c", 0.2047, 0.25, 0.7369], ["N", "4c", 0.2693, 0.25, 0.2545], ["N", "4c", 0.4648, 0.25, 0.6069], ["N", "8d", 0.0548, 0.5206, 0.3335], ["N", "8d", 0.2225, 0.51, 0.9871]], "relaxed_in": "r²SCAN", "starting_structure": "a calculated one from the Materials Project"}, "values": {"has_imaginary_modes": true, "most_imaginary_frequency_cm-1": -91, "most_imaginary_at": "Γ", "highest_frequency_cm-1": 1033, "optical_frequencies_at_gamma_cm-1": [-91, -75, 42, 63, 76, 84, 89, 89, 95, 101, 109, 111, 123, 127, 132, 134, 138, 138, 140, 142, 149, 150, 153, 156, 158, 171, 171, 173, 176, 177, 189, 199, 212, 216, 223, 235, 257, 259, 267, 269, 271, 273, 276, 277, 297, 304, 308, 322, 322, 325, 328, 334, 354, 363, 365, 366, 376, 378, 378, 380, 385, 389, 390, 393, 395, 417, 417, 423, 430, 430, 431, 437, 442, 443, 454, 463, 463, 480, 488, 488, 490, 504, 507, 512, 521, 526, 530, 534, 552, 560, 573, 597, 623, 629, 630, 642, 643, 653, 654, 655, 661, 669, 671, 677, 678, 683, 687, 691, 697, 697, 701, 707, 709, 718, 720, 727, 728, 729, 736, 751, 757, 759, 767, 799, 807, 815, 825, 826, 827, 828, 832, 832, 834, 861, 874, 876, 881, 882, 886, 887, 904, 922, 924, 924, 924, 924, 946, 952, 990, 1000, 1004, 1007, 1033], "frequencies_at_zone_boundary_cm-1": {"q = (1/2, 0, 0)": [-84, -84, 42, 42, 69, 69, 74, 74, 75, 75, 97, 97, 97, 97, 123, 123, 130, 130, 132, 132, 140, 140, 154, 154, 156, 156, 159, 159, 159, 159, 175, 175, 183, 183, 209, 209, 219, 219, 242, 242, 261, 261, 268, 268, 278, 278, 299, 299, 300, 300, 322, 322, 325, 325, 348, 348, 349, 349, 370, 370, 379, 379, 380, 380, 390, 390, 403, 403, 422, 422, 428, 428, 432, 432, 440, 440, 459, 459, 472, 472, 476, 476, 498, 498, 500, 500, 521, 521, 528, 528, 541, 541, 559, 559, 618, 618, 625, 625, 643, 643, 658, 658, 664, 664, 668, 668, 671, 671, 683, 683, 701, 701, 705, 705, 719, 719, 727, 727, 727, 727, 731, 731, 759, 759, 774, 774, 819, 819, 820, 820, 827, 827, 828, 828, 830, 830, 866, 866, 875, 875, 887, 887, 918, 918, 923, 923, 924, 924, 924, 924, 978, 978, 1006, 1006, 1030, 1030], "q = (0, 0, 1/2)": [-43, -43, -8, -8, 64, 64, 69, 69, 80, 80, 109, 109, 111, 111, 122, 122, 127, 127, 130, 130, 131, 131, 142, 142, 152, 152, 157, 157, 162, 162, 172, 172, 192, 192, 219, 219, 239, 239, 244, 244, 247, 247, 263, 263, 274, 274, 278, 278, 311, 311, 318, 318, 338, 338, 348, 348, 354, 354, 374, 374, 376, 376, 381, 381, 382, 382, 407, 407, 425, 425, 429, 429, 437, 437, 440, 440, 457, 457, 474, 474, 476, 476, 482, 482, 495, 495, 519, 519, 525, 525, 565, 565, 573, 573, 600, 600, 626, 626, 643, 643, 652, 652, 666, 666, 666, 666, 669, 669, 688, 688, 698, 698, 698, 698, 703, 703, 719, 719, 728, 728, 729, 729, 759, 759, 782, 782, 808, 808, 821, 821, 826, 826, 830, 830, 830, 830, 873, 873, 881, 881, 882, 882, 907, 907, 923, 923, 924, 924, 944, 944, 994, 994, 1002, 1002, 1030, 1030], "q = (1/2, 0, 1/2)": [-36, -36, -11, -11, 66, 66, 74, 74, 81, 81, 110, 110, 115, 115, 124, 124, 127, 127, 131, 131, 137, 137, 139, 139, 150, 150, 158, 158, 168, 168, 171, 171, 189, 189, 201, 201, 234, 234, 248, 248, 261, 261, 268, 268, 269, 269, 277, 277, 313, 313, 313, 313, 325, 325, 339, 339, 356, 356, 362, 362, 376, 376, 383, 383, 386, 386, 406, 406, 421, 421, 431, 431, 440, 440, 450, 450, 466, 466, 467, 467, 485, 485, 490, 490, 500, 500, 520, 520, 528, 528, 529, 529, 590, 590, 599, 599, 626, 626, 643, 643, 657, 657, 667, 667, 669, 669, 673, 673, 674, 674, 698, 698, 709, 709, 719, 719, 720, 720, 727, 727, 732, 732, 741, 741, 788, 788, 817, 817, 821, 821, 822, 822, 828, 828, 828, 828, 871, 871, 881, 881, 882, 882, 906, 906, 923, 923, 924, 924, 937, 937, 983, 983, 1013, 1013, 1026, 1026], "q = (0, 1/2, 1/2)": [55, 55, 86, 86, 86, 86, 90, 90, 92, 92, 95, 95, 117, 117, 117, 117, 123, 123, 126, 126, 141, 141, 145, 145, 156, 156, 163, 163, 195, 195, 200, 200, 220, 220, 222, 222, 236, 236, 251, 251, 255, 255, 269, 269, 286, 286, 291, 291, 324, 324, 326, 326, 336, 336, 353, 353, 362, 362, 374, 374, 386, 386, 392, 392, 408, 408, 423, 423, 427, 427, 428, 428, 442, 442, 444, 444, 453, 453, 459, 459, 474, 474, 495, 495, 501, 501, 514, 514, 514, 514, 545, 545, 554, 554, 560, 560, 636, 636, 643, 643, 650, 650, 664, 664, 669, 669, 675, 675, 679, 679, 694, 694, 696, 696, 699, 699, 704, 704, 716, 716, 745, 745, 764, 764, 804, 804, 806, 806, 811, 811, 823, 823, 849, 849, 851, 851, 868, 868, 874, 874, 893, 893, 899, 899, 925, 925, 931, 931, 963, 963, 988, 988, 996, 996, 1016, 1016], "q = (0, 1/2, 0)": [69, 69, 79, 79, 90, 90, 92, 92, 98, 98, 105, 105, 117, 117, 118, 118, 121, 121, 124, 124, 142, 142, 145, 145, 151, 151, 158, 158, 201, 201, 212, 212, 214, 214, 215, 215, 232, 232, 249, 249, 257, 257, 279, 279, 280, 280, 290, 290, 328, 328, 333, 333, 335, 335, 354, 354, 366, 366, 376, 376, 384, 384, 386, 386, 402, 402, 403, 403, 431, 431, 435, 435, 441, 441, 446, 446, 458, 458, 469, 469, 470, 470, 483, 483, 498, 498, 508, 508, 509, 509, 554, 554, 562, 562, 567, 567, 636, 636, 643, 643, 653, 653, 664, 664, 669, 669, 671, 671, 677, 677, 688, 688, 699, 699, 701, 701, 708, 708, 714, 714, 748, 748, 760, 760, 801, 801, 810, 810, 813, 813, 822, 822, 851, 851, 852, 852, 864, 864, 867, 867, 900, 900, 902, 902, 926, 926, 931, 931, 960, 960, 985, 985, 996, 996, 1016, 1016], "q = (1/2, 1/2, 0)": [76, 76, 76, 76, 91, 91, 91, 91, 107, 107, 107, 107, 109, 109, 109, 109, 127, 127, 127, 127, 146, 146, 146, 146, 152, 152, 152, 152, 209, 209, 209, 209, 213, 213, 213, 213, 244, 244, 244, 244, 262, 262, 262, 262, 294, 294, 294, 294, 314, 314, 314, 314, 345, 345, 345, 345, 370, 370, 370, 370, 391, 391, 391, 391, 408, 408, 408, 408, 428, 428, 428, 428, 443, 443, 443, 443, 459, 459, 459, 459, 483, 483, 483, 483, 506, 506, 506, 506, 528, 528, 528, 528, 568, 568, 568, 568, 639, 639, 639, 639, 659, 659, 659, 659, 676, 676, 676, 676, 680, 680, 680, 680, 699, 699, 699, 699, 709, 709, 709, 709, 754, 754, 754, 754, 807, 807, 807, 807, 819, 819, 819, 819, 850, 850, 850, 850, 867, 867, 867, 867, 900, 900, 900, 900, 926, 926, 926, 926, 970, 970, 970, 970, 1011, 1011, 1011, 1011], "q = (1/2, 1/2, 1/2)": [77, 77, 77, 77, 89, 89, 89, 89, 98, 98, 98, 98, 114, 114, 114, 114, 129, 129, 129, 129, 143, 143, 143, 143, 152, 152, 152, 152, 207, 207, 207, 207, 219, 219, 219, 219, 227, 227, 227, 227, 262, 262, 262, 262, 297, 297, 297, 297, 330, 330, 330, 330, 346, 346, 346, 346, 360, 360, 360, 360, 390, 390, 390, 390, 412, 412, 412, 412, 427, 427, 427, 427, 438, 438, 438, 438, 459, 459, 459, 459, 488, 488, 488, 488, 513, 513, 513, 513, 531, 531, 531, 531, 555, 555, 555, 555, 638, 638, 638, 638, 660, 660, 660, 660, 675, 675, 675, 675, 682, 682, 682, 682, 699, 699, 699, 699, 708, 708, 708, 708, 754, 754, 754, 754, 806, 806, 806, 806, 818, 818, 818, 818, 849, 849, 849, 849, 871, 871, 871, 871, 896, 896, 896, 896, 925, 925, 925, 925, 973, 973, 973, 973, 1010, 1010, 1010, 1010]}, "dispersion_cm-1": {"(ζ, 0, 0)": {"ζ = 0": [-91, -75, 0, 0, 0, 42, 63, 76, 84, 89, 89, 95, 101, 109, 111, 123, 127, 132, "…", 994, 1000, 1007, 1027, 1033], "ζ = 1/4*": [-89, -79, 26, 37, 44, 55, 65, 80, 80, 86, 92, 95, 96, 103, 115, "…", 988, 1003, 1007, 1028, 1033], "ζ = 1/2": [-84, -84, 42, 42, 69, 69, 74, 74, 75, 75, 97, 97, 97, 97, 123, 123, 130, 130, 132, 132, 140, 140, 154, 154, 156, 156, 159, 159, 159, 159, "…", 924, 924, 924, 924, 978, 978, 1006, 1006, 1030, 1030]}, "(0, ζ, 0)": {"ζ = 0": [-91, -50, 0, 0, 0, 42, 63, 76, 84, 89, 89, 95, 101, 109, 111, 123, 127, 132, "…", 990, 1000, 1004, 1007, 1033], "ζ = 1/4*": [-47, 48, 53, 60, 70, 73, 82, 83, 91, 92, 100, 102, 106, 107, 110, "…", 990, 997, 998, 1009, 1027], "ζ = 1/2": [69, 69, 79, 79, 90, 90, 92, 92, 98, 98, 105, 105, 117, 117, 118, 118, 121, 121, 124, 124, 142, 142, 145, 145, 151, 151, 158, 158, 201, 201, "…", 931, 931, 960, 960, 985, 985, 996, 996, 1016, 1016]}, "(0, 0, ζ)": {"ζ = 0": [-91, -75, 0, 0, 0, 42, 63, 76, 84, 89, 91, 95, 101, 109, 111, 123, 127, "…", 991, 1000, 1004, 1028, 1033], "ζ = 1/4*": [-81, -57, 35, 37, 38, 51, 65, 76, 81, 84, 87, 97, 106, 113, 115, "…", 992, 1001, 1003, 1028, 1032], "ζ = 1/2": [-43, -43, -8, -8, 64, 64, 69, 69, 80, 80, 109, 109, 111, 111, 122, 122, 127, 127, 130, 130, 131, 131, 143, 143, 152, 152, 157, 157, 162, 162, "…", 924, 924, 944, 944, 994, 994, 1002, 1002, 1030, 1030]}}, "density_of_states": {"bin_width_cm-1": 100, "percent_of_modes": [6, 13, 11, 11, 12, 7, 11, 8, 11, 6, 2], "percent_imaginary": 0.6}, "mean_frequency_cm-1": null, "zero_point_energy_meV_per_atom": null, "vibrational_entropy_J_per_K_mol_atoms": null, "isochoric_heat_capacity_J_per_K_mol_atoms": null}, "ground_state": {"method": "r²SCAN", "program": "our DFT code", "energy_above_hull_meV_per_atom": 0, "magnetic_order": "none"}, "notes_on_the_results": {"notes": ["There are imaginary modes at 4 of the 8 wavevectors that were calculated. The lowest calculated mode is 91i cm⁻¹ at Γ. It has 74% of its kinetic energy on N and 18% on La. N moves furthest. So the crystal would distort at 0 K, unless zero-point motion prevents it. Heat can make such a structure stable, which harmonic phonons can't show.", "The optical frequencies at Γ are without the shift of the longitudinal modes, which takes none above the highest.", "The sums over the modes don't count as values, since they need every mode to be real. With every imaginary mode, which is 0.6% of all, taken as a real one of the same size, the sums over the zone give a mean frequency of 491 cm⁻¹, a zero-point energy of 91.3 meV per atom, and at 298 K an entropy of 15.1 and a heat capacity of 15.8 J/(K·mol of atoms)."]}, "run_times": {"this_property": ["Our DFT code, r²SCAN single point, 196 runs: from 21 s (52 atoms, 32 k-points) to 2.1 min (104 atoms, 16 k-points) on 16 vCPUs, summing to 3.4 h.", "Our DFT code, r²SCAN DFPT permittivity and Born charges with their ground state (52 atoms, 24 k-points, further k-points of its own for the field's response): 52 s on 16 vCPUs (AMD EPYC).", "phonopy, phonon spectrum and thermal properties from given force constants (52 atoms): 13 s on 4 vCPUs (AMD EPYC).", "phonopy, phonon density of states from given force constants (52 atoms): 4 s on 4 vCPUs (AMD EPYC).", "phonopy, phonon dispersion from given force constants (52 atoms): 2 s on 4 vCPUs (AMD EPYC).", "Together these used 55 vCPU-hours."]}}